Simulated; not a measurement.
{"material": "amorphous Ge₄₃Si₁₇Se₄₀", "nominal_atomic_percent": {"Ge": 43.0, "Se": 40.0, "Si": 17.0}, "how_its_cells_were_made": "A learned potential (a NEP) cooled 6 melts of about 100 atoms (starting temperature 1200 K) at 0.7 K/ps, under 0.3 GPa, and another, PET-MAD, annealed them. VASP, in r²SCAN+rVV10 without spin, then relaxed each glass's atoms and volume at 0 K. The melts were cooled under a load, which was chosen to bring six trial glasses near their measured densities. So fast a quench leaves more disorder than a real glass has, and the composition may really crystallise or unmix.", "cell": "Number 3 of 6. One cell's values scatter about the glass's.", "atoms_in_the_cell": {"Ge": 43, "Se": 40, "Si": 17}, "structure": {"method": "A learned potential's quench, last relaxed in r²SCAN+rVV10 by our DFT code.", "cubic_cell_side_angstrom": 13.638, "positions_angstrom": {"Ge": [[0.46, 5.24, 0.1], [9.16, 4.39, 6.86], [11.15, 1.03, 5.05], [4.66, 8.69, 6.6], [7.21, 3.6, 0.26], [0.02, 11.32, 5.14], [5.82, 10.69, 3.26], [2.71, 10.21, 6.98], [8.0, 7.84, 4.52], [9.1, 11.28, 10.13], [5.83, 2.85, 2.21], [10.46, 12.78, 8.69], [7.23, 11.59, 6.82], [9.84, 6.14, 5.06], [10.57, 2.34, 2.99], [9.73, 0.72, 13.01], [9.33, 4.45, 3.3], [9.08, 0.78, 1.77], [7.11, 0.32, 5.85], [6.46, 0.42, 9.57], [6.98, 4.25, 3.94], [12.58, 2.67, 1.45], [11.64, 10.84, 13.33], [11.67, 7.92, 10.75], [12.27, 9.74, 3.77], [10.99, 3.12, 9.46], [9.52, 11.94, 12.42], [11.85, 7.66, 5.09], [9.27, 8.8, 10.22], [5.17, 0.63, 11.73], [2.58, 8.75, 3.14], [7.1, 7.08, 1.12], [7.4, 11.3, 13.47], [10.96, 2.63, 6.92], [5.3, 10.07, 10.22], [1.85, 4.21, 3.42], [11.52, 11.41, 2.11], [9.43, 12.27, 2.84], [9.33, 13.08, 5.1], [6.51, 9.67, 5.39], [6.84, 11.66, 9.25], [11.52, 1.98, 11.81], [0.24, 10.92, 11.99]], "Se": [[12.85, 4.63, 9.91], [7.96, 8.05, 8.26], [6.13, 6.54, 3.53], [8.65, 1.0, 8.7], [11.87, 8.3, 7.42], [3.12, 5.41, 1.48], [6.85, 4.02, 6.3], [9.82, 11.29, 6.68], [4.36, 12.07, 6.89], [13.2, 4.9, 2.43], [13.22, 13.15, 2.18], [13.42, 0.51, 12.29], [8.9, 8.59, 2.27], [11.22, 8.39, 13.35], [4.72, 8.62, 0.15], [0.21, 1.42, 8.89], [4.95, 6.14, 9.46], [0.57, 7.13, 5.09], [8.07, 2.25, 12.15], [3.63, 12.26, 0.67], [7.78, 7.84, 11.97], [1.49, 0.99, 5.23], [12.47, 10.16, 10.12], [5.69, 4.64, 12.33], [5.74, 13.13, 3.75], [11.56, 3.97, 13.19], [9.2, 4.79, 9.2], [1.25, 8.65, 12.47], [2.25, 4.08, 7.78], [12.67, 4.03, 6.0], [2.07, 2.02, 2.08], [0.32, 9.18, 2.07], [4.95, 1.77, 8.2], [2.33, 10.87, 4.47], [8.95, 5.23, 1.02], [0.14, 11.82, 7.48], [3.86, 6.55, 5.9], [3.01, 10.88, 10.51], [2.35, 3.17, 11.3], [1.76, 7.74, 8.88]], "Si": [[0.17, 7.11, 7.36], [3.7, 3.22, 1.13], [1.45, 1.06, 10.83], [7.85, 10.68, 2.06], [5.7, 8.19, 8.72], [1.35, 0.16, 7.36], [4.27, 2.78, 12.51], [13.23, 13.55, 4.45], [3.51, 0.01, 8.26], [3.19, 6.13, 8.02], [3.29, 13.18, 10.55], [5.74, 13.04, 0.09], [6.65, 0.64, 1.92], [6.28, 9.54, 12.34], [0.08, 4.86, 7.84], [13.43, 7.69, 0.21], [4.01, 10.22, 1.69]]}}, "density": {"method": "The volume that VASP's r²SCAN+rVV10 gave after the learned potential's quench.", "known_error": "It was about 4% under the measured density in 32 chalcogenide glasses and films.", "g_per_cm3": 4.42}, "thermal_conductivity": {"method": "Calculated by the harmonic theory of Allen and Feldman, in r²SCAN+rVV10 without spin, by our plane-wave PAW DFT code. That relaxed the cell's atoms again at its volume, to 0.003 eV/Å, and found its force constants by perturbation theory, at 300 eV and Γ. They were interpolated to 4×4×4 wavevectors, with the long-ranged forces of the Born charges. A mode's diffusivity sums its couplings to the others by the heat flux, and we gave that sum's delta function a Gaussian's standard deviation of 0.52 meV, which is four spacings of the lower half of the modes. The modes have Bose–Einstein statistics, and the structure is frozen at every temperature. Anharmonicity, the long free paths of sound waves, any electrons' heat and a film's interfaces are left out.", "known_error": "It usually reads low, and it failed its check on changes. For about 35 chalcogenide glasses and films at room temperature, it gave a median of about 0.75 of the measured value, and 0.6 to 1.15 for eight in ten. Most bulk selenides read about 0.7, as did Ge₂Sb₂Te₅, the best-measured film, while one laboratory's films and two Te-rich glasses mostly read high. It followed the changes among bulk Ge–Ga–Se glasses, but among like tellurides it did worse than assuming none. Other temperatures are unchecked, and many such glasses soften or crystallise below 600 K.", "at_300_k_w_per_m_k": 0.222, "along_x_y_and_z_at_300_k_w_per_m_k": [0.209, 0.206, 0.251], "by_temperature_w_per_m_k": {"100 K": 0.19, "150 K": 0.208, "200 K": 0.216, "250 K": 0.22, "300 K": 0.222, "400 K": 0.225, "500 K": 0.226, "600 K": 0.226}}, "dielectric_response": {"method": "Perturbation theory in r²SCAN+rVV10 by our DFT code, on one shifted k-point, with the ions' part from the harmonic modes at Γ. One soft mode can dominate that part in a cell.", "known_error": "These weren't checked against measurements, and defect levels in a quenched cell's gap can inflate them. In 99 chalcogenide cells the electronic constant was a median 6% above that of a method in VASP, and the static one 9%. In this cell, the program warned that the k-points may be too few for this response.", "electronic_dielectric_constant": 11.9, "static_dielectric_constant": 16.8, "mean_born_charges_e": {"Ge": 1.02, "Se": -1.76, "Si": 1.56}}, "run_times": ["r²SCAN+rVV10 relaxation, perturbation theory with a field and Allen–Feldman sums in our DFT code (100 atoms): 735 s on 16 vCPUs (AMD EPYC)."]}